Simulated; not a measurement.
{"material": "6 layers of WS₂, stacked as AbA BcB CaC AbA BcB CaC", "series": ["6 layers of WS₂: the stacking changes", "WS₂ in rhombohedral (ABC) stacking: the number of layers changes"], "method": "Plane-wave PAW DFT in VASP, with static nuclei and a dipole correction, for a free-standing stack. It's relaxed in r²SCAN+rVV10 at 380 eV and 12×12 k-points, and again in each of rev-vdW-DF2, optB86b-vdW and LDA, on that method's own lattice. The lattice is the lone layer's. HSE06-D3(BJ) gives single points on the r²SCAN+rVV10 structures, at 350 eV and 6×6 k-points. Levels are generalised Kohn–Sham ones, on the mesh and the lines of symmetry, or for HSE06 on its mesh and at the main method's edges and valleys. Spin–orbit coupling is left out unless it's named, and starts with spin were tried in r²SCAN+rVV10. Each layer's type of structure is assumed, and it may never have been made in that form. The stacking is chosen, and keeps its threefold symmetry. It needn't be the lowest. The FFT grids are set by hand, so that compared runs share them, and VASP warns wherever one is under its accurate size.", "definitions": "A stacking's letters are its planes' sites from the bottom, with capitals for the anions and a space between layers. Two layers are parallel if the sites run the same way from the first plane of each to its second. The binding energy is against the layers alone on the same lattice, per area of one interface, and a spacing is between the facing planes of atoms. The potential's step is the electrostatic potential in the vacuum above less that below, and so is positive where the dipole points up. An electron's vacuum level is that much higher below than above. The polarisation is the dipole per area, which is ε₀ times the step. The moved electrons are those that cross the middle of a gap as the layers are put together.", "known_errors": ["Against measurements, r²SCAN+rVV10's mean absolute error, as a share of their mean, is 16% for the steps of BN's and four dichalcogenides' parallel stacks of 2 to 6 layers (chiefly Wang et al., arXiv:2108.07659, and Cao et al., arXiv:2407.20303; 14 values, mostly too low; 18% in changes between like cases, with 13 of 16 the right way; mark met); 0.3% for hexagonal layers' lattice constants, against their bulk crystals' (11 values, mostly too high; 2.2% in changes between like cases, with 53 of 53 the right way; mark met); 1.6% for the distances between layers' middles, against their bulk crystals' (13 values, mostly too high; 3.4% in changes between like cases, with 67 of 67 the right way; mark met). The marks are our own, and were set beforehand.", "r²SCAN+rVV10's steps are 10% off measured ones in bilayers and 20% in thicker stacks, for BN and dichalcogenides. It puts MoS₂'s above those of WS₂, MoSe₂ and WSe₂, where the one study of all four puts it lowest.", "The LDA has no long-range dispersion. Its binding energies in an early sample of bilayers differ from r²SCAN+rVV10's by 34% (144 cases, mostly below, and 50% at worst).", "Band edges and gaps weren't checked against measurements. These methods' gaps, HSE06's included, are usually under a free layer's quasiparticle gap."], "layers": [{"layer": "WS₂", "structure": "trigonal prismatic (H)", "r²SCAN+rVV10": {"own_lattice_constant_A": 3.173, "strain_percent": 0.0, "size_of_its_own_step_V": 0.0}}], "each_layer_against_the_one_below": ["parallel", "parallel", "parallel", "parallel", "parallel"], "lattice_constant_A": {"r²SCAN+rVV10": 3.173, "rev-vdW-DF2": 3.17, "optB86b-vdW": 3.168, "LDA": 3.131}, "binding_energy_meV_per_A2": {"r²SCAN+rVV10": 22.39, "LDA": 12.1}, "spacings_from_the_bottom_A": {"r²SCAN+rVV10": [3.13, 3.119, 3.118, 3.12, 3.131], "rev-vdW-DF2": [3.051, 3.051, 3.05, 3.051, 3.052], "optB86b-vdW": [3.067, 3.065, 3.065, 3.065, 3.067], "LDA": [2.934, 2.94, 2.942, 2.94, 2.934]}, "potential's_step_mV": {"r²SCAN+rVV10": -273.2, "rev-vdW-DF2": -305.2, "optB86b-vdW": -288.1, "LDA": -396.4, "HSE06-D3(BJ)": -245.2}, "methods_agree_on_its_sign": "yes", "polarisation_pC_per_m": {"r²SCAN+rVV10": -2.419, "rev-vdW-DF2": -2.702, "optB86b-vdW": -2.551, "LDA": -3.51, "HSE06-D3(BJ)": -2.171}, "rise_of_the_mean_potential_at_the_atoms_from_each_layer_to_the_next_mV": {"r²SCAN+rVV10": [-46.4, -54.9, -55.3, -55.3, -60.6], "rev-vdW-DF2": [-52.3, -60.9, -61.1, -61.2, -68.8], "rev-vdW-DF2 with spin–orbit coupling": [-51.7, -60.6, -60.7, -60.7, -68.4], "optB86b-vdW": [-49.6, -57.6, -57.8, -57.8, -64.4], "LDA": [-67.1, -79.0, -78.6, -78.7, -91.4], "HSE06": [-41.7, -49.3, -49.7, -49.7, -54.4]}, "electrons_moved_up_across_each_gap_1e12_per_cm2": {"r²SCAN+rVV10": [1.64, 1.69, 1.7, 1.69, 1.7]}, "gap_eV": {"r²SCAN+rVV10": 1.146, "rev-vdW-DF2": 0.974, "rev-vdW-DF2 with spin–orbit coupling": 0.843, "optB86b-vdW": 1.01, "LDA": 0.811, "HSE06": 1.558}, "valence_and_conduction_edges_against_the_vacuum_above_eV": {"r²SCAN+rVV10": [-5.408, -4.262], "rev-vdW-DF2": [-5.454, -4.48], "rev-vdW-DF2 with spin–orbit coupling": [-5.448, -4.605], "optB86b-vdW": [-5.418, -4.407], "LDA": [-5.395, -4.585], "HSE06": [-5.6, -4.043]}, "their_places": {"r²SCAN+rVV10": ["Γ, with 0%, 2%, 11%, 31%, 41% and 14% on the layers from the bottom", "K, with 100%, 0%, 0%, 0%, 0% and 0% on the layers from the bottom"], "rev-vdW-DF2 with spin–orbit coupling": ["Γ, with 0%, 2%, 9%, 29%, 44% and 16% on the layers from the bottom", "0.53 of the way from Γ to K, with 32%, 39%, 21%, 7%, 2% and 0% on the layers from the bottom"], "HSE06": ["Γ, with 0%, 3%, 14%, 32%, 38% and 13% on the layers from the bottom", "K, with 100%, 0%, 0%, 0%, 0% and 0% on the layers from the bottom"]}, "r²SCAN+rVV10_structure": {"cell_A": [[2.7482, -1.5867, 0.0], [2.7482, 1.5867, 0.0], [0.0, 0.0, 49.0]], "fractional_positions": {"S": "0.0000 0.0000 0.1490; 0.0000 0.0000 0.2129; 0.3333 0.3333 0.2768; 0.3333 0.3333 0.3407; 0.6667 0.6667 0.4043; 0.6667 0.6667 0.4682; 0.0000 0.0000 0.5318; 0.0000 0.0000 0.5957; 0.3333 0.3333 0.6593; 0.3333 0.3333 0.7232; 0.6667 0.6667 0.7871; 0.6667 0.6667 0.8510", "W": "0.3333 0.3333 0.1810; 0.6667 0.6667 0.3087; 0.0000 0.0000 0.4362; 0.3333 0.3333 0.5637; 0.6667 0.6667 0.6913; 0.0000 0.0000 0.8190"}}, "run_times": ["r²SCAN+rVV10 relaxation in VASP, 3 runs (3 atoms): 62 to 104 s each on 8 vCPUs (AMD EPYC).", "r²SCAN+rVV10 relaxation in VASP (18 atoms): 1,097 s on 16 vCPUs (AMD EPYC).", "r²SCAN+rVV10 single point and bands in VASP (18 atoms): 512 s on 32 vCPUs (AMD EPYC).", "rev-vdW-DF2 relaxation in VASP, 2 runs (3 atoms): 58 to 80 s each on 8 vCPUs (AMD EPYC).", "rev-vdW-DF2 relaxation in VASP (18 atoms): 436 s on 16 vCPUs (AMD EPYC).", "rev-vdW-DF2 single point and bands in VASP (18 atoms): 228 s on 32 vCPUs (AMD EPYC).", "rev-vdW-DF2 single point and bands with spin–orbit coupling in VASP (18 atoms): 1,424 s on 32 vCPUs (AMD EPYC).", "optB86b-vdW relaxation in VASP, 2 runs (3 atoms): 81 to 82 s each on 8 vCPUs (AMD EPYC).", "optB86b-vdW relaxation in VASP (18 atoms): 924 s on 16 vCPUs (AMD EPYC).", "optB86b-vdW single point and bands in VASP (18 atoms): 240 s on 32 vCPUs (AMD EPYC).", "LDA relaxation in VASP, 2 runs (3 atoms): 35 to 49 s each on 8 vCPUs (AMD EPYC).", "LDA relaxation in VASP (18 atoms): 569 s on 16 vCPUs (AMD EPYC).", "LDA single point and bands in VASP (18 atoms): 286 s on 32 vCPUs (AMD EPYC).", "r²SCAN+rVV10 single points with spin in VASP (18 atoms): 2,342 s on 16 vCPUs (AMD EPYC).", "r²SCAN+rVV10 single points of the layers, together and alone, in VASP (18 atoms): 867 s on 16 vCPUs (Intel Xeon).", "HSE06-D3(BJ) single point in VASP (18 atoms): 5,298 s on 32 vCPUs (AMD EPYC)."]}